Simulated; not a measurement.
{"formula": "RbNaTlSb", "space_group": "R3m", "property": "refractive index and optical absorption", "method": {"name": "r²SCAN+rVV10 by independent particles, moved to HSE06's gap, without excitons, local fields, phonons or spin–orbit coupling", "program": "dft", "known_error": "In our tests on 54 crystals with direct gaps over 1.2 eV, it missed the refractive index measured below the gap by 3% on average, while Abbe numbers were about a quarter too high, and absorption near the edge was often only half the measured."}, "notes": ["The onsets share the error of HSE06's gap. In our tests on 56 compounds of Tl, Pb or Bi, HSE06 without spin–orbit coupling missed the measured gap by 0.5 eV on average, and was usually too wide.", "Coordinates of k are in the reciprocal axes of the conventional cell.", "The remaining notes are on the crystal's structure and ground state.", "Without spin–orbit coupling, a narrow gap in r²SCAN+rVV10 of a compound of Sb, Te, Hg or Tl can be too wide as well as too narrow.", "With spin–orbit coupling a gap in r²SCAN+rVV10 is usually too narrow, so it needn't be nearer the real one than the gap without."], "caution": "Some of these results are doubtful; see the notes after them.", "structure": {"cell": {"a": 5.187, "c": 18.793}, "sites": [["Rb", "3a", 0, 0, 0], ["Na", "3a", 0, 0, 0.4693], ["Tl", "3a", 0, 0, 0.2142], ["Sb", "3a", 0, 0, 0.7974]], "relaxed_in": "r²SCAN+rVV10", "starting_structure": "a calculated one from the Alexandria database"}, "values": {"refractive_index_at_long_wavelengths": 3.23, "electronic_permittivity": 10.4, "refractive_index_at_589_nm": 4.07, "refractive_index_at_589_nm_by_polarisation": {"across c": 4.6, "along c": 2.74}, "birefringence_at_long_wavelengths": 0.421, "birefringence_at_589_nm": 1.859, "abbe_number": null, "onset_of_direct_absorption_at_1_per_μm_eV": 1.36, "onset_above_band_gap_eV": 0.42, "onset_of_direct_absorption_at_10_per_μm_eV": 1.46, "direct_absorption_at_589_nm_per_μm": 27, "efficiency_of_an_ideal_solar_cell_0.5_μm_thick_by_direct_absorption_percent": 20.2}, "ground_state": {"method": "r²SCAN+rVV10", "program": "dft", "energy_above_hull_meV_per_atom": 30, "magnetic_order": "none"}, "notes_on_the_results": {"notes": ["Every transition is moved up by 0.19 eV, which makes the least direct gap 1.36 eV, as in HSE06. The band gap in HSE06 is 0.94 eV, and without phonons nothing is absorbed between the two.", "The transition across r²SCAN+rVV10's least direct gap, at a point near k = (0.23, 0, 0.74), is allowed: its Kane energy 2|p|²/m is 1.07 eV, as a mean over polarisations (0.57 across c and 2.1 along c).", "Up to 8 eV, the mean ε₂, smoothed by 0.1 eV, has peaks of 21 at 2.6 eV and 3.2 at 5.4 eV.", "Light of 589 nm lies above the direct gap, so the index there is the real part of a complex one, which we haven't tested and which can change fast with the wavelength. The mean index rises by 0.4027 from 656 to 486 nm, for an Abbe number of 7.6, which doesn't count, since the crystal absorbs at or near those wavelengths.", "Sunlight (AM1.5G) offers 51.6 mA/cm² above the band gap of 0.94 eV, of which a film 500 nm thick on a mirror, with no reflection at its front, absorbs 34.4 by direct transitions. With only the radiative loss of a perfect absorber with that gap, a film's efficiency would be 20.2%. With so indirect a gap a real film also absorbs with a phonon's help, as silicon does, and could be far more efficient.", "Spin–orbit coupling, which is left out, narrows the least direct gap by 0.41 eV, and may move the onsets by as much. A solar cell's efficiency could be far from this one."]}, "run_times": {"this_property": ["HSE06 single point with band energies (4 atoms, 108 k-points, bands at 6 k-points): 20 s on 16 vCPUs (Intel Xeon).", "r²SCAN+rVV10 single point with independent-particle optics (4 atoms, 245 k-points, 49 bands, k·p interpolation between the k-points): 38 s on 4 vCPUs (Intel Xeon).", "r²SCAN+rVV10 single point with independent-particle optics (4 atoms, 245 k-points, 1 k-point for the optics, 8 empty bands): 20 s on 4 vCPUs (AMD EPYC).", "Together these used 9.2 vCPU-minutes."]}}